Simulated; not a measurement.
{"formula": "MnWO4", "space_group": "P2/c", "property": "how the gap and the moments change with volume and pressure", "method": {"name": "a calculation under pressure, starting from the crystal as relaxed in LAK", "program": "VASP 6.6.1", "run_in": "LAK", "as_run": ["VASP calculated the response to pressure, in LAK."], "in_general": "The crystal is held at 2% less and more volume, or 1% if its gap is narrow, with its shape and atoms relaxed, in the ground state's own method and magnetic order. The gap is that method's own, and not a hybrid's. No slope counts where the two sides differ widely, as when another band edge or spin state takes over. Our DFT code or VASP gives each cell's forces, stress, moments and levels. Our DFT code relaxes the atoms, and our own scripts do so for VASP, whose stress they correct for its cutoff. They also choose the cells and take differences."}, "values": {"gap's_slope_with_the_logarithm_of_the_volume_in_eV": 4.71, "gap's_slope_with_pressure_in_meV_per_GPa": -34.9, "least_direct_gap's_slope_with_the_logarithm_of_the_volume_in_eV": 5.06, "growth_of_the_moments_for_1%_more_volume_in_%": 0.14, "bulk_modulus_under_hydrostatic_pressure_in_GPa": 135}, "structure": {"cell": {"a": 4.825, "b": 5.817, "c": 5.016, "beta": 90.88}, "sites": [["Mn", "2e", 0, 0.1832, 0.25], ["W", "2f", 0.5, 0.6823, 0.25], ["O", "4g", 0.2484, 0.1262, 0.6034], ["O", "4g", 0.2887, 0.3959, 0.0566]], "relaxed_in": "LAK", "starting_structure": "a measured one from the Crystallography Open Database"}, "notes_on_the_results": {"notes": ["VASP calculated the response to pressure, in LAK.", "Under pressure: with 2% less and more volume (steps of 0.02 in ln V), and the shape and atoms relaxed, in the same magnetic order, the pressure changes by +2.83 and −2.57 GPa, which is a bulk modulus of 135 GPa. Each 1% of volume changes a by 0.35%, b by 0.45% and c by 0.20%.", "The LAK gap changes by −92 meV when squeezed and by +96 meV when stretched, so dE/d ln V is 4.71 eV and dE/dP is −34.9 meV per GPa.", "The least direct gap changes by −100 meV when squeezed and by +102 meV when stretched, so its dE/d ln V is 5.06 eV and its dE/dP is −37.5 meV per GPa.", "The integral of the spin density's size, which is 0.81 μB per atom, changes by −0.29% when squeezed and by +0.28% when stretched, so d ln m/d ln V is 0.14."]}, "run_times": {"this_calculation": ["The learned potential PET-OMat, finite-difference Hessian to precondition DFT's relaxation, 9 runs (24 atoms): 11 to 16 s each on 4 vCPUs (AMD EPYC), summing to 2.0 min.", "VASP, LAK relaxation in a fixed cell, 9 runs (24 atoms, 128 k-points, spin-polarised): from 16 min (2 steps) to 44 min (3 steps) on 32 vCPUs, summing to 5.1 h.", "VASP, LAK single point with band energies, 3 runs (24 atoms, 128 k-points, spin-polarised): from 18 min (bands at 45 k-points) to 23 min (bands at 62 k-points) on 32 vCPUs, summing to 60 min.", "Together these used 196 vCPU-hours."]}}